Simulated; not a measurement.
{"formula": "HfIrAl2", "space_group": "Cmcm", "property": "Bader charges", "method": {"name": "r²SCAN, with Bader's analysis of the density", "program": "our DFT code", "known_error": "In our tests on over 100 crystals, our DFT code's and VASP's mean charges of an element differed by 0.01 e in the median, and by about 0.3 e at most, in perchlorates, where our DFT code's match a calculation with all the electrons."}, "notes": ["A Bader charge is not an oxidation state: in a salt it's usually smaller, and in an alloy it also counts how the atoms share the space.", "Our own script averages the atoms' charges, and gives any maximum of the density on a bond between two like atoms of a non-metal or metalloid to those atoms.", "Electrons between the atoms, as in an electride, count as an atom's unless the density has a maximum there.", "The values leave out spin–orbit coupling."], "values": {"mean_charges_e": {"Hf": 1.62, "Ir": -4.29, "Al": 1.33}, "mean_basin_volumes_Å3": {"Hf": 14.8, "Ir": 33.4, "Al": 9.4}}, "structure": {"cell": {"a": 4.134, "b": 9.599, "c": 6.759}, "sites": [["Hf", "4c", 0, 0.0743, 0.25], ["Ir", "4c", 0, 0.79, 0.25], ["Al", "8f", 0, 0.3608, 0.0514]], "relaxed_in": "r²SCAN", "starting_structure": "a calculated one from the Alexandria database"}, "ground_state": {"method": "r²SCAN", "program": "our DFT code", "energy_above_hull_meV_per_atom": 73, "magnetic_order": "none"}, "run_times": {"this_property": ["Our DFT code, r²SCAN single point with Bader charges (8 atoms, 800 k-points): 57 s on 4 vCPUs (Intel Xeon)."]}}